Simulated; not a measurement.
{"formula": "CaPdIn2", "space_group": "Cmcm", "property": "electron–phonon coupling and superconductivity", "method": {"name": "Harmonic phonons and their coupling to the electrons by linear response in r²SCAN, without spin–orbit coupling, and then the isotropic Eliashberg equations, with an assumed μ* of 0.13, the conventional value (arXiv:cond-mat/9604124), which we take at the phonons' root mean square energy", "program": "dft", "known_error": "In our tests on 39 superconductors it gave 0.3 to 5.5 times the measured transition temperature, and typically 1.3 times, on 20 its λ was typically 1.5 times the value inferred from experiment, and a few metals that hardly superconduct, or don't, got transitions of up to 12 K."}, "notes": ["The mesh of phonons stands for a supercell 13 Å wide. The electrons' smearing of 0.4 eV, with which the phonons were calculated, can hide a weak charge-density wave. For the sums over the Fermi surface, the phonons and their coupling were interpolated onto a much denser mesh.", "A transition temperature of zero means that none was found down to 0.1 K."], "structure": {"cell": {"a": 4.471, "b": 10.432, "c": 7.799}, "sites": [["Ca", "4c", 0, 0.0659, 0.25], ["Pd", "4c", 0, 0.7836, 0.25], ["In", "8f", 0, 0.3548, 0.0532]], "relaxed_in": "r²SCAN", "starting_structure": "a calculated one from the Materials Project"}, "values": {"electron_phonon_coupling_lambda": 0.33, "lambda_by_the_element_that_moves": {"Ca": 0.05, "Pd": 0.08, "In": 0.19}, "three_lowest_branches_share_of_lambda_percent": 30, "most_strongly_coupled_share_of_the_zone_that_gives_half_of_lambda_percent": 45, "superconducting_temperature_K": 0.0, "superconducting_temperature_at_other_mu_star_K": {"0.10": 0.11, "0.16": 0}, "superconducting_temperature_anisotropic_K": 0.0, "sommerfeld_coefficient_with_phonon_enhancement_mJ_per_K2_per_mol_of_formula_units": 5.0, "states_of_both_spins_at_fermi_level_per_eV_per_atom": 0.4, "plasma_energy_eV": 4.9, "root_mean_square_fermi_speed_1e6_m_per_s": 0.72, "coupling_weighted_logarithmic_mean_phonon_energy_meV": 11, "coupling_weighted_root_mean_square_phonon_energy_meV": 13, "lambda_times_mean_square_phonon_energy_meV2": 54, "phonon_energy_below_which_half_of_lambda_lies_meV": 11, "highest_phonon_energy_meV": 24}, "ground_state": {"method": "r²SCAN", "program": "dft", "energy_above_hull_meV_per_atom": 0, "magnetic_order": "none"}, "notes_on_the_results": {"notes": ["With an eighth of the points on the mesh for the Fermi surface, λ comes out 3% lower. The full mesh's density of states is within 3% of the converged one. The phonons' own mesh wasn't refined. At q = (0, 0, 0.5), q = (0, 1, 0.5) and q = (0.5, 0.5, 0) in the reciprocal axes of the cell that is given, where a distortion would double the primitive cell, the phonons are merely interpolated, so an instability there could be missed."]}, "run_times": {"this_property": ["r²SCAN single point, 2 runs (8 atoms): 8 s (75 k-points) and 20 s (540 k-points) on 4 vCPUs (AMD EPYC).", "r²SCAN relaxation, 2 runs (8 atoms, 5 steps): 9 s (240 k-points) and 13 s (540 k-points) on 16 vCPUs (AMD EPYC).", "r²SCAN DFPT electron–phonon coupling with its ground state, Boltzmann resistivity and Eliashberg equations (8 atoms, 324 k-points, 12-point q-mesh, 6,144-point fine k- and q-mesh): 60 min on 60 vCPUs (Intel Xeon).", "Together these used 60 vCPU-hours."]}}